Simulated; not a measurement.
{"formula": "Ca3Ga11", "space_group": "Immm", "property": "plasma frequency and Fermi velocity", "method": {"name": "r²SCAN", "program": "The DFT code and BoltzTraP2 26.3.1", "known_error": "In our tests on 28 metals, its plasma frequencies missed the measured ones by 13% in the median and were mostly too high, most of all in the magnets Fe and FeSn, at 1.7 and 2.6 times the measured."}, "notes": ["BoltzTraP2 interpolated the bands from 6538 irreducible k-points. The sums over the Fermi surface are at 300 K, without spin–orbit coupling. The plasma frequency is Drude's, unscreened. All electrons are taken to have one mean free path λ, which isn't calculated. Correlations that make electrons heavier are left out."], "structure": {"cell": {"a": 4.319, "b": 9.914, "c": 12.84}, "sites": [["Ca", "2a", 0, 0, 0], ["Ca", "4i", 0, 0, 0.3161], ["Ga", "2d", 0.5, 0, 0.5], ["Ga", "4h", 0, 0.2076, 0.5], ["Ga", "8l", 0, 0.2735, 0.1493], ["Ga", "8l", 0, 0.3728, 0.34]], "relaxed_in": "r²SCAN", "starting_structure": "a calculated one from the Alexandria database"}, "values": {"plasma_frequency_eV": 5.15, "rms_fermi_velocity_1e5_m_per_s": 7.92, "resistivity_times_mean_free_path_1e-16_ohm_m2": 16.0, "lowest_plasma_frequency_eV": 4.32, "highest_plasma_frequency_eV": 5.69, "resistivity_times_mean_free_path_along_best_axis_1e-16_ohm_m2": 14.2, "resistivity_times_mean_free_path_along_worst_axis_1e-16_ohm_m2": 21.2}, "ground_state": {"method": "r²SCAN", "program": "dft", "energy_above_hull_meV_per_atom": 48, "magnetic_order": "none"}, "notes_on_the_results": {"notes": ["The plasma frequency is 5.69 eV along c, 5.35 along a and 4.32 along b, with a root mean square of 5.15. On their own k-mesh, these sums have 0.32 states per eV and atom at the Fermi level.", "The resistivity times λ is 14.2 × 10⁻¹⁶ Ω m² along c, 14.3 along a and 21.2 along b, with a harmonic mean of 16.0."]}, "run_times": {"this_property": ["r²SCAN single point with band energies, 14 runs (14 atoms, 160 k-points): from 11 s (bands at 54 k-points) to 2.0 min (bands at 2,179 k-points) on 16 vCPUs (AMD EPYC), summing to 11 min.", "BoltzTraP2, band interpolation and Boltzmann transport, 5 runs (14 atoms, 6 bands): from 7 s (135 irreducible k-points) to 43 s (2,392 irreducible k-points) on 4 vCPUs (Intel Xeon), summing to 78 s.", "BoltzTraP2, band interpolation and Boltzmann transport (14 atoms, 6 bands, 6,538 irreducible k-points): 3.0 min on 32 vCPUs (AMD EPYC).", "Together these used 4.6 vCPU-hours."]}}